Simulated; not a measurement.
{"formula": "SrSiO3", "space_group": "P2_1/c", "property": "band gap", "method": {"name": "HSE06, without phonons or spin–orbit coupling, but for the values that name the coupling", "program": "dft"}, "notes": ["Coordinates of k are in the reciprocal axes of the conventional cell.", "The remaining notes are on the crystal's structure and ground state.", "The measured crystal that matches it was made under high pressure, and may be only metastable at normal pressure.", "A real form can lie above another if it is made at high pressure or temperature. DFT can also misrank two forms, as r²SCAN puts rutile above anatase, and hcp Co above bcc."], "caution": "The crystal's structure or ground state is in some doubt; see the notes after the results.", "values": {"band_gap_eV": 6.51, "gap_type": "indirect, but nearly direct", "valence_top_at": "zone-boundary point k = (0.5, 0, 0)", "conduction_bottom_at": "Γ", "least_direct_gap_eV": 6.53, "least_direct_gap_at": "Γ", "band_gap_with_spin_orbit_eV": 6.51}, "structure": {"cell": {"a": 7.476, "b": 6.079, "c": 13.487, "beta": 117}, "sites": [["Sr", "4e", 0.2151, 0.0994, 0.1256], ["Sr", "4e", 0.2564, 0.5906, 0.3403], ["Si", "4e", 0.1585, 0.0879, 0.4081], ["Si", "4e", 0.4504, 0.6498, 0.1182], ["O", "4e", 0.012, 0.6163, 0.8528], ["O", "4e", 0.0564, 0.1761, 0.8996], ["O", "4e", 0.3073, 0.0894, 0.3442], ["O", "4e", 0.3176, 0.0595, 0.5422], ["O", "4e", 0.3978, 0.6291, 0.547], ["O", "4e", 0.4334, 0.6741, 0.2312]], "relaxed_in": "r²SCAN", "starting_structure": "a measured one from the Crystallography Open Database"}, "ground_state": {"method": "r²SCAN", "program": "dft", "energy_above_hull_meV_per_atom": 26, "band_gap_eV": 5.48, "magnetic_order": "none"}, "notes_on_the_results": {"notes": ["Spin–orbit coupling doesn't change the gap in r²SCAN on this structure, and so is taken not to change HSE06's.", "The remaining notes are on the crystal's structure and ground state.", "The crystal lies 26 meV per atom above another structure of this formula, a measured one (COD 2006166) in space group C2/c."], "on_the_method": {"known_error": "In our tests on 19 crystals other than halides to which it gave over 6 eV, HSE06 missed the measured gap, mostly an edge of absorption, by 0.65 eV on average, and was usually too narrow."}}, "run_times": {"this_property": ["HSE06 single point with band energies (40 atoms, 12 k-points, bands at 1 k-point): 3.4 min on 16 vCPUs (Intel Xeon).", "r²SCAN+SOC single point with band energies (40 atoms, 18 k-points, with a search for the band edges): 38 min on 16 vCPUs (Intel Xeon).", "Together these used 11 vCPU-hours.", "Of these, the runs added for a study of the band edges with spin–orbit coupling used 10 vCPU-hours."]}}